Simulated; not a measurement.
{"formula": "Gd2B4O9", "space_group": "P-1", "property": "Raman spectrum", "method": {"name": "harmonic modes at Γ, from force constants by displacements in r²SCAN, and Raman tensors by perturbation theory in PBEsol, with Placzek's formula for a powder's areas at 532 nm and 300 K, off resonance", "program": "The DFT code, with our own scripts for the modes, their symmetries and their areas", "known_error": "In our tests on 11 magnets with a gap, ten of them with a U, half of 62 measured Raman lines were met within 1.2%, and nine in ten within 3.8%."}, "notes": ["Strongest means of largest area. Widths aren't calculated, and a narrow line may stand taller.", "At third order the DFT code takes a magnet only in a GGA without a U, whose gap is usually far too narrow, and the response may then be several times too large. So the lines' areas, the permittivity and any longitudinal frequency are unsettled, and nothing that rests on them counts as a value.", "Only a few kinds of bond are examined in naming a mode's motion, so it may also stretch others.", "Scattering by magnons is left out.", "The remaining notes are on the crystal's structure and ground state.", "The measured crystal that matches it was made under high pressure, and may be only metastable at normal pressure.", "The gap in r²SCAN is typically 20 to 30% too narrow, by our tests.", "r²SCAN can choose the wrong magnetic order, or give one to a crystal that really has none."], "caution": "Some of these results are doubtful; see the notes after them.", "values": {"lines_allowed_by_symmetry": 45, "strongest_line_cm-1": null, "strongest_line_percent_of_area": null, "strongest_line_efficiency_1e-9_per_cm_per_sr": null, "total_efficiency_1e-9_per_cm_per_sr": null, "lines": [{"frequency_cm-1": 100, "symmetry": "Ag", "area_percent_of_strongest": null, "kinetic_energy_and_motion": "Gd 97%"}, {"frequency_cm-1": 108, "symmetry": "Ag", "area_percent_of_strongest": null, "kinetic_energy_and_motion": "Gd 95%"}, {"frequency_cm-1": 117, "symmetry": "Ag", "area_percent_of_strongest": null, "kinetic_energy_and_motion": "Gd 97%"}, {"frequency_cm-1": 126, "symmetry": "Ag", "area_percent_of_strongest": null, "kinetic_energy_and_motion": "Gd 94%"}, {"frequency_cm-1": 145, "symmetry": "Ag", "area_percent_of_strongest": null, "kinetic_energy_and_motion": "Gd 82%, O 15%"}, {"frequency_cm-1": 162, "symmetry": "Ag", "area_percent_of_strongest": null, "kinetic_energy_and_motion": "Gd 90%"}, {"frequency_cm-1": 169, "symmetry": "Ag", "area_percent_of_strongest": null, "kinetic_energy_and_motion": "O 78%"}, {"frequency_cm-1": 204, "symmetry": "Ag", "area_percent_of_strongest": null, "kinetic_energy_and_motion": "O 77%, B 19%"}, {"frequency_cm-1": 233, "symmetry": "Ag", "area_percent_of_strongest": null, "kinetic_energy_and_motion": "O 83%"}, {"frequency_cm-1": 247, "symmetry": "Ag", "area_percent_of_strongest": null, "kinetic_energy_and_motion": "O 82%"}, {"frequency_cm-1": 250, "symmetry": "Ag", "area_percent_of_strongest": null, "kinetic_energy_and_motion": "O 82%, B 16%"}, {"frequency_cm-1": 281, "symmetry": "Ag", "area_percent_of_strongest": null, "kinetic_energy_and_motion": "O 89%"}, {"frequency_cm-1": 307, "symmetry": "Ag", "area_percent_of_strongest": null, "kinetic_energy_and_motion": "O 86%"}, {"frequency_cm-1": 329, "symmetry": "Ag", "area_percent_of_strongest": null, "kinetic_energy_and_motion": "O 95%"}, {"frequency_cm-1": 330, "symmetry": "Ag", "area_percent_of_strongest": null, "kinetic_energy_and_motion": "O 86%"}, {"frequency_cm-1": 360, "symmetry": "Ag", "area_percent_of_strongest": null, "kinetic_energy_and_motion": "O 82%, B 16%"}, {"frequency_cm-1": 383, "symmetry": "Ag", "area_percent_of_strongest": null, "kinetic_energy_and_motion": "O 88%"}, {"frequency_cm-1": 408, "symmetry": "Ag", "area_percent_of_strongest": null, "kinetic_energy_and_motion": "O 93%"}, {"frequency_cm-1": 424, "symmetry": "Ag", "area_percent_of_strongest": null, "kinetic_energy_and_motion": "O 88%"}, {"frequency_cm-1": 444, "symmetry": "Ag", "area_percent_of_strongest": null, "kinetic_energy_and_motion": "O 88%"}, {"frequency_cm-1": 503, "symmetry": "Ag", "area_percent_of_strongest": null, "kinetic_energy_and_motion": "O 87%"}, {"frequency_cm-1": 517, "symmetry": "Ag", "area_percent_of_strongest": null, "kinetic_energy_and_motion": "O 89%"}, {"frequency_cm-1": 521, "symmetry": "Ag", "area_percent_of_strongest": null, "kinetic_energy_and_motion": "O 85%"}, {"frequency_cm-1": 567, "symmetry": "Ag", "area_percent_of_strongest": null, "kinetic_energy_and_motion": "O 85%"}, {"frequency_cm-1": 600, "symmetry": "Ag", "area_percent_of_strongest": null, "kinetic_energy_and_motion": "O 90%"}, {"frequency_cm-1": 617, "symmetry": "Ag", "area_percent_of_strongest": null, "kinetic_energy_and_motion": "O 70%, B 30%"}, {"frequency_cm-1": 625, "symmetry": "Ag", "area_percent_of_strongest": null, "kinetic_energy_and_motion": "O 90%"}, {"frequency_cm-1": 631, "symmetry": "Ag", "area_percent_of_strongest": null, "kinetic_energy_and_motion": "O 74%, B 25%"}, {"frequency_cm-1": 694, "symmetry": "Ag", "area_percent_of_strongest": null, "kinetic_energy_and_motion": "B 53%, O 47%"}, {"frequency_cm-1": 721, "symmetry": "Ag", "area_percent_of_strongest": null, "kinetic_energy_and_motion": "O 70%, B 30%"}, {"frequency_cm-1": 723, "symmetry": "Ag", "area_percent_of_strongest": null, "kinetic_energy_and_motion": "O 63%, B 37%"}, {"frequency_cm-1": 811, "symmetry": "Ag", "area_percent_of_strongest": null, "kinetic_energy_and_motion": "O 75%, B 25%; stretches B–O"}, {"frequency_cm-1": 816, "symmetry": "Ag", "area_percent_of_strongest": null, "kinetic_energy_and_motion": "O 53%, B 47%; stretches B–O"}, {"frequency_cm-1": 833, "symmetry": "Ag", "area_percent_of_strongest": null, "kinetic_energy_and_motion": "O 52%, B 48%; stretches B–O"}, {"frequency_cm-1": 893, "symmetry": "Ag", "area_percent_of_strongest": null, "kinetic_energy_and_motion": "O 58%, B 42%; stretches B–O"}, {"frequency_cm-1": 911, "symmetry": "Ag", "area_percent_of_strongest": null, "kinetic_energy_and_motion": "O 57%, B 43%; stretches B–O"}, {"frequency_cm-1": 948, "symmetry": "Ag", "area_percent_of_strongest": null, "kinetic_energy_and_motion": "B 65%, O 35%; stretches B–O"}, {"frequency_cm-1": 971, "symmetry": "Ag", "area_percent_of_strongest": null, "kinetic_energy_and_motion": "B 57%, O 42%; stretches B–O"}, {"frequency_cm-1": 994, "symmetry": "Ag", "area_percent_of_strongest": null, "kinetic_energy_and_motion": "B 61%, O 39%; stretches B–O"}, {"frequency_cm-1": 1058, "symmetry": "Ag", "area_percent_of_strongest": null, "kinetic_energy_and_motion": "B 69%, O 31%; stretches B–O"}, {"frequency_cm-1": 1079, "symmetry": "Ag", "area_percent_of_strongest": null, "kinetic_energy_and_motion": "O 51%, B 49%; stretches B–O"}, {"frequency_cm-1": 1101, "symmetry": "Ag", "area_percent_of_strongest": null, "kinetic_energy_and_motion": "B 61%, O 39%; stretches B–O"}, {"frequency_cm-1": 1155, "symmetry": "Ag", "area_percent_of_strongest": null, "kinetic_energy_and_motion": "B 77%, O 23%; stretches B–O"}, {"frequency_cm-1": 1266, "symmetry": "Ag", "area_percent_of_strongest": null, "kinetic_energy_and_motion": "B 65%, O 34%; stretches B–O"}, {"frequency_cm-1": 1372, "symmetry": "Ag", "area_percent_of_strongest": null, "kinetic_energy_and_motion": "B 73%, O 27%; stretches B–O"}], "optical_modes_by_where_symmetry_allows_them": {"Raman": "45Ag", "infrared": "42Au"}, "mean_electronic_permittivity_in_PBEsol": null}, "structure": {"cell": {"a": 6.2, "b": 6.482, "c": 7.522, "alpha": 102.28, "beta": 97.06, "gamma": 102.55}, "sites": [["Gd", "2i", 0.0475, 0.0917, 0.2847], ["Gd", "2i", 0.3868, 0.6774, 0.3586], ["B", "2i", 0.1264, 0.3566, 0.6527], ["B", "2i", 0.1617, 0.6786, 0.9256], ["B", "2i", 0.2296, 0.3345, 0.981], ["B", "2i", 0.4949, 0.1487, 0.188], ["O", "2i", 0.0051, 0.7855, 0.0177], ["O", "2i", 0.0412, 0.5359, 0.7485], ["O", "2i", 0.0768, 0.8159, 0.4425], ["O", "2i", 0.2615, 0.2642, 0.7908], ["O", "2i", 0.2728, 0.5691, 0.0388], ["O", "2i", 0.2787, 0.4062, 0.5255], ["O", "2i", 0.3135, 0.864, 0.8805], ["O", "2i", 0.3604, 0.2818, 0.1401], ["O", "2i", 0.4337, 0.0482, 0.3226]], "relaxed_in": "r²SCAN", "starting_structure": "a measured one from the Crystallography Open Database"}, "ground_state": {"method": "r²SCAN", "program": "dft", "energy_above_hull_meV_per_atom": 0, "magnetic_order": "antiferromagnetic", "kind_of_order_is_decided_in_this_method": false}, "notes_on_the_results": {"notes": ["By the unsettled areas, the line of largest area, at 233 cm⁻¹ and of symmetry Ag, has an efficiency of 15.0 × 10⁻⁹ per cm and steradian, and 7% of the area of all the lines. Together, they have 227 × 10⁻⁹ per cm and steradian.", "The line at 424 cm⁻¹ is 99% as strong as the strongest, so a small error could make them change places.", "In the vibration at 233 cm⁻¹, with the largest move of an atom taken as 0.1 Å, the first-order changes of length include −0.07 to +0.07 Å for Gd–O (2.29 to 2.70 Å long, and changing most at 2.40).", "For the three strongest lines by the unsettled areas, the sites with at least 15% of the kinetic energy are: O6 (20%) and O9 (17%) in the Ag line at 233 cm⁻¹; O6 (37%) and O4 (20%) in the Ag line at 424 cm⁻¹; O1 (26%) and O3 (17%) in the Ag line at 444 cm⁻¹. An element's sites are numbered in the structure's order.", "A separate calculation of its harmonic spectrum, by frozen waves, found no imaginary mode at its own wavevectors.", "The remaining notes are on the crystal's structure and ground state.", "The magnetic order is undecided, since the lowest states are too close to rank with confidence.", "The gap depends on the order: in r²SCAN and on the same k-points, another state, with a net moment of 7.0 μB per formula unit, has a gap that is 0.05 eV narrower."]}, "run_times": {"this_property": ["r²SCAN finite-difference Γ-point phonons with their ground state (30 atoms, 36 k-points, spin-polarised): 32 min on 16 vCPUs (AMD EPYC).", "PBEsol single point, 2 runs (30 atoms, spin-polarised): 14 s (36 k-points) and 73 s (144 k-points) on 16 vCPUs (Intel Xeon).", "PBEsol DFPT Raman tensors and χ⁽²⁾ with their ground state (30 atoms, 18 k-points, 4×4×4 k-mesh for the field's response in a reduced basis, spin-polarised): 30 min on 16 vCPUs (AMD EPYC).", "PBEsol single point with band energies, 2 runs (30 atoms, 144 k-points, spin-polarised): 73 s (bands at 30 k-points) and 2.2 min (bands at 155 k-points) on 16 vCPUs (Intel Xeon).", "Together these used 18 vCPU-hours."]}}